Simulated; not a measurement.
{"series": "Core levels of the products of the adsorption of the compounds MF3 on hydroxylated monoclinic HfO₂(-111), with 2.3 terminal OH and 2.3 bridging OH per nm²", "what_changes": "the central atom M", "about": "These values are gathered from the members' own records, and the series may have further members that aren't given here. A pair of members is compared in the methods that have both. The methods disagree on it if two put it in opposite orders, each by more than any stated margin, and it's otherwise too close to tell if one is within that margin. Signs are counted likewise. A percentage is null where the mean size is within the margin. Agreement between methods doesn't show that they're right.", "quantities": [{"quantity": "F 1s binding energy from the clean face's vacuum level, in eV", "methods_and_checks": ["Plane-wave PAW DFT in VASP 6.6.1, as the difference of total energies with and without a core hole, corrected on a surface for the hole's periodic images. Each functional takes the same structure, which r²SCAN+rVV10 in our DFT code relaxed, mostly from a learned potential's proposal. Each element's binding energies are tied to one measured line, so the functionals' agreement on their size shows little, and it's their changes between members that test them. The runs have a frozen core, and on our test molecules r²SCAN's 2p shifts of Al, Si, P and S were on average 6 to 7% larger than all-electron PySCF's, by up to 0.6 eV, and some metals' were off by as large a share or more. A small shift whose initial- and final-state parts nearly cancel can be off by a larger one. A member with unlike atoms of an element gives the sort that its note names. Unless the quantity names an element, that atom can be of another element from one member to the next, as the one that binds comes first. Outside metals each face has its own zero, its vacuum level, so a change of binding energy between faces includes that of their potentials, and spectra wouldn't show it as it stands. Members can differ in their site and coverage, and their own records have the known errors."], "members": [{"member": "NF3", "note": "1s of F, bonded to 3 Hf of the surface; its sort is unchecked against measurements", "r²SCAN": 690.66, "HSE06": 690.6, "PBEsol": 690.55}, {"member": "ClF3", "note": "1s of F, bonded to 2 Hf of the surface; its sort is unchecked against measurements", "r²SCAN": 689.88, "HSE06": 689.82, "PBEsol": 689.84}], "agreement": {"margin": 0.1, "all methods": {"on_each_member's_sign": {"agree": 2, "disagree": 0}, "on_each_pair's_order": {"agree": 1, "disagree": 0}}, "HSE06 against r²SCAN": {"on_each_member's_sign": {"agree": 2, "disagree": 0}, "on_each_pair's_order": {"agree": 1, "disagree": 0}, "mean_difference": -0.06, "mean_absolute_difference_as_percent_of_the_mean_size": 0.0, "mean_absolute_difference_in_changes_between_members_as_percent_of_their_mean_size": 0.0}, "PBEsol against r²SCAN": {"on_each_member's_sign": {"agree": 2, "disagree": 0}, "on_each_pair's_order": {"agree": 1, "disagree": 0}, "mean_difference": -0.075, "mean_absolute_difference_as_percent_of_the_mean_size": 0.0, "mean_absolute_difference_in_changes_between_members_as_percent_of_their_mean_size": 9.0}}}, {"quantity": "shift of the named atom's line from the free molecule's, in eV", "methods_and_checks": ["Plane-wave PAW DFT in VASP 6.6.1, as the difference of total energies with and without a core hole, corrected on a surface for the hole's periodic images. Each functional takes the same structure, which r²SCAN+rVV10 in our DFT code relaxed, mostly from a learned potential's proposal. Each element's binding energies are tied to one measured line, so the functionals' agreement on their size shows little, and it's their changes between members that test them. The runs have a frozen core, and on our test molecules r²SCAN's 2p shifts of Al, Si, P and S were on average 6 to 7% larger than all-electron PySCF's, by up to 0.6 eV, and some metals' were off by as large a share or more. A small shift whose initial- and final-state parts nearly cancel can be off by a larger one. A member with unlike atoms of an element gives the sort that its note names. Unless the quantity names an element, that atom can be of another element from one member to the next, as the one that binds comes first. Outside metals each face has its own zero, its vacuum level, so a change of binding energy between faces includes that of their potentials, and spectra wouldn't show it as it stands. Members can differ in their site and coverage, and their own records have the known errors."], "members": [{"member": "NF3", "note": "1s of F, bonded to 3 Hf of the surface; counted from free NF3's F bonded to N; its sort is unchecked against measurements", "r²SCAN": -4.13, "HSE06": -4.25, "PBEsol": -4.22}, {"member": "ClF3", "note": "1s of F, bonded to 2 Hf of the surface; counted from free ClF3's F bonded to Cl (the mean of 3 such atoms, at 693.16 eV in r²SCAN, which lie from 692.35 to 694.77); its sort is unchecked against measurements", "r²SCAN": -3.29, "HSE06": -3.29, "PBEsol": -3.33}], "agreement": {"margin": 0.1, "all methods": {"on_each_member's_sign": {"agree": 2, "disagree": 0}, "on_each_pair's_order": {"agree": 1, "disagree": 0}}, "HSE06 against r²SCAN": {"on_each_member's_sign": {"agree": 2, "disagree": 0}, "on_each_pair's_order": {"agree": 1, "disagree": 0}, "mean_difference": -0.06, "mean_absolute_difference_as_percent_of_the_mean_size": 1.6, "mean_absolute_difference_in_changes_between_members_as_percent_of_their_mean_size": 14.3}, "PBEsol against r²SCAN": {"on_each_member's_sign": {"agree": 2, "disagree": 0}, "on_each_pair's_order": {"agree": 1, "disagree": 0}, "mean_difference": -0.065, "mean_absolute_difference_as_percent_of_the_mean_size": 1.8, "mean_absolute_difference_in_changes_between_members_as_percent_of_their_mean_size": 6.0}}}, {"quantity": "shift from the substrate's own line, of a surface atom that the species has changed, in eV", "methods_and_checks": ["Plane-wave PAW DFT in VASP 6.6.1, as the difference of total energies with and without a core hole, corrected on a surface for the hole's periodic images. Each functional takes the same structure, which r²SCAN+rVV10 in our DFT code relaxed, mostly from a learned potential's proposal. Each element's binding energies are tied to one measured line, so the functionals' agreement on their size shows little, and it's their changes between members that test them. The runs have a frozen core, and on our test molecules r²SCAN's 2p shifts of Al, Si, P and S were on average 6 to 7% larger than all-electron PySCF's, by up to 0.6 eV, and some metals' were off by as large a share or more. A small shift whose initial- and final-state parts nearly cancel can be off by a larger one. A member with unlike atoms of an element gives the sort that its note names. Unless the quantity names an element, that atom can be of another element from one member to the next, as the one that binds comes first. Outside metals each face has its own zero, its vacuum level, so a change of binding energy between faces includes that of their potentials, and spectra wouldn't show it as it stands. Members can differ in their site and coverage, and their own records have the known errors."], "members": [{"member": "NF3", "note": "4f7/2 of surface Hf bonded to 6 O, and to F of the species; the mean of 2 at 0.04 and 1 at 0.53 in r²SCAN; its sort is unchecked against measurements", "r²SCAN": 0.2, "HSE06": 0.22, "PBEsol": 0.2}, {"member": "ClF3", "note": "4f7/2 of surface Hf bonded to 6 O, and to F of the species; its sort is unchecked against measurements", "r²SCAN": 0.18, "HSE06": 0.18, "PBEsol": 0.17}], "agreement": {"margin": 0.1, "all methods": {"on_each_member's_sign": {"agree": 2, "disagree": 0}, "on_each_pair's_order": {"agree": 0, "disagree": 0, "too_close_to_tell": 1}}, "HSE06 against r²SCAN": {"on_each_member's_sign": {"agree": 2, "disagree": 0}, "on_each_pair's_order": {"agree": 0, "disagree": 0, "too_close_to_tell": 1}, "mean_difference": 0.01, "mean_absolute_difference_as_percent_of_the_mean_size": 5.3, "mean_absolute_difference_in_changes_between_members_as_percent_of_their_mean_size": null}, "PBEsol against r²SCAN": {"on_each_member's_sign": {"agree": 2, "disagree": 0}, "on_each_pair's_order": {"agree": 0, "disagree": 0, "too_close_to_tell": 1}, "mean_difference": -0.005, "mean_absolute_difference_as_percent_of_the_mean_size": 2.6, "mean_absolute_difference_in_changes_between_members_as_percent_of_their_mean_size": null}}}]}